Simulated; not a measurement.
{"formula": "BeGeN2", "space_group": "Pna2_1", "property": "point defect", "of": {"defect": "interstitial H"}, "method": {"name": "r²SCAN supercell at one k-point, searched from several starting structures in PBEsol, corrected for its size, and set against HSE06's band edges", "program": "VASP 6.6.1, with our DFT code for the band edges and the permittivity, and pydefect 0.10.1 for the correction", "known_error": "Hydrogen's levels were 0.07 eV from measured ones on average in eight semiconductors, though in wide gaps it came out deep where a shallow state is also seen; formation energies were 0.5 eV off for Schottky and Frenkel pairs, nearly all in halides, and a like calculation of neutral oxygen vacancies was 0.8 eV off."}, "notes": ["Charges from +1 to −1 were calculated, in a supercell of 128 atoms whose images lie 11.3 Å apart. There, at one mean-value k-point, away from Γ, VASP relaxed twelve defect structures with PBEsol, and then, with r²SCAN, the best at each charge that the defect held. A relaxation stops, often at its first step in the second functional, once it is predicted to gain under 4 meV more in the first or 8 meV in the second, and that gain is counted. One that runs out of steps may have up to 50 meV left. The size correction (after Kumagai and Oba) uses a static permittivity of 8.6 to 9.8 by axis.", "Only its likeliest places were calculated, so a lower one may have been missed. Only the nearest neighbours are listed, so longer bonds may be left out. HSE06 often makes so wide a gap too narrow, by a few tenths of an eV or, in the widest, by over 2 eV, so levels may lie further from one edge or both than is given, and one just inside the true gap may be missed. The edges' error also passes into the formation energies of charged states, and of those with a shallow or localised carrier.", "The remaining notes are on the crystal's structure and ground state.", "The gap in r²SCAN is typically 20 to 30% too narrow, by our tests."], "values": {"host_band_gap_eV": 5.03, "stable_charges": [1, -1], "transition_levels": [{"charges": "+1/-1", "above_valence_band_eV": 3.29, "below_conduction_band_eV": 1.74}], "formation_energy_with_fermi_level_at_valence_band_top_eV": {"+1": -0.21, "-1": 6.37}, "formation_energy_with_fermi_level_in_mid_gap_eV": 2.31, "growth_for_these_energies": {"favours_the_defect": "most", "chemical_potentials_from_elements_at_0_K_eV": {"H": -0.71}, "in_equilibrium_with": ["H₂ gas at 1000 K and 1 bar"]}}, "structure": {"cell": {"a": 5.144, "b": 5.906, "c": 4.838}, "sites": [["Be", "4a", 0.0803, 0.1251, 0], ["Ge", "4a", 0.09, 0.6246, -0.0002], ["N", "4a", 0.0739, 0.1171, 0.366], ["N", "4a", 0.0892, 0.6326, 0.3856]], "relaxed_in": "r²SCAN", "starting_structure": "a calculated one from the Materials Project"}, "ground_state": {"method": "r²SCAN", "program": "our DFT code", "energy_above_hull_meV_per_atom": 0, "magnetic_order": "none"}, "notes_on_the_results": {"notes": ["Aligned by the mean electrostatic potential, HSE06's valence-band top lies 0.60 eV below r²SCAN's, and its conduction-band bottom 0.24 eV above r²SCAN's, whose gap is 4.18 eV with the supercell's settings. Unless it is said below, a deep level stays put while those edges move, so its depth changes by that edge's shift.", "The level (+1/−1) takes more than one electron at once (negative U), and there the charge 0 lies 1.01 eV higher.", "At a charge of +1, it has 1 N at 1.01 Å. At a charge of −1, it has 2 Ge at 1.65 to 1.68 Å and 1 Be at 1.84 Å.", "With the Fermi level at the valence-band top, the formation energy is 4.09 eV at a charge of 0. By these runs that charge is never stable.", "H₂ is taken as no richer than at 1000 K and 1 bar, and all else is at 0 K. With the Fermi level less than 0.21 eV above the valence-band top its energy is below zero, so it would form until it had pushed the Fermi level back."]}, "run_times": {"this_property": ["Our DFT code, r²SCAN single point (16 atoms, 72 k-points): 6 s on 4 vCPUs (AMD EPYC).", "Our DFT code, HSE06 single point (16 atoms, 36 k-points): 20 s on 16 vCPUs (AMD EPYC).", "Our DFT code, r²SCAN single point with band energies (16 atoms, 128 k-points, bands at 4 k-points): 9 s on 4 vCPUs (AMD EPYC).", "Our DFT code, r²SCAN DFPT Γ-point phonons, permittivity and Born charges with their ground state (16 atoms, 72 k-points, further k-points of its own for the field's response): 29 s on 16 vCPUs (AMD EPYC).", "pydefect, finite-size charge corrections, 19 runs: 2 to 6 s each on 4 vCPUs (AMD EPYC), summing to 61 s.", "Its runs, timed or not, include those on the perfect crystal, and any on an element, but not those behind its hull of competing phases."]}}